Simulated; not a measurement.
{"formula": "TaWSe4", "space_group": "Pm", "property": "magnetic ground state among collinear orders", "method": {"name": "r²SCAN+rVV10", "program": "dft", "known_error": "On insulators without a U in our tests, it told rightly whether a magnet has a net moment or is an antiferromagnet in 124 of 135, missed measured ordered moments by 0.4 μB on average, and gave an order to 9 of 22 that really have none. Its competing phases and elements may have used any of our builds. Put on one zero, their energies agreed within 0.13 meV per atom in nine of ten, but about one magnetic run in fifty ended in another state."}, "notes": ["The moments are spins alone, and a site's is that within a sphere whose radius is about 0.4 of its atom's shortest bond.", "The values with spin–orbit coupling rest on a further run, with no atom moved and the spins started along c. All the others leave it out.", "With spin–orbit coupling a gap in r²SCAN+rVV10 is usually too narrow, so it needn't be nearer the real one than the gap without."], "caution": "Some of these results are doubtful; see the notes after them.", "values": {"magnetic_order": "antiferromagnetic", "kind_of_order_is_decided_in_this_method": true, "net_moment_μB_per_formula_unit": 0.0, "site_moments_μB": {"W": [0.19, -0.19]}, "with_spin_orbit": {"sizes_of_spin_moments_μB": {"W": 0.18}}, "without_it_on_the_same_k_points": {"sizes_of_spin_moments_μB": {"W": 0.2}}, "list_of_orders": [{"order": "the ground state's order (spins opposed in all of the W–W pairs at 3.39 Å)", "energy_meV_per_magnetic_atom": -13.3}, {"order": "parallel spins (0.1 μB on W)", "energy_meV_per_magnetic_atom": -3.2}, {"order": "no moments", "energy_meV_per_magnetic_atom": 0}]}, "structure": {"cell": {"a": 5.863, "b": 3.383, "c": 6.744, "beta": 106.97}, "sites": [["Ta", "1a", 0, 0, 0], ["W", "1b", 0.4828, 0.5, 0.9997], ["Se", "1a", 0.5702, 0, 0.7479], ["Se", "1a", 0.739, 0, 0.2515], ["Se", "1b", 0.0718, 0.5, 0.7375], ["Se", "1b", 0.2479, 0.5, 0.2614]], "relaxed_in": "r²SCAN+rVV10", "starting_structure": "a calculated one from the Open Quantum Materials Database"}, "ground_state": {"method": "r²SCAN+rVV10", "program": "dft", "energy_above_hull_meV_per_atom": 12}, "notes_on_the_results": {"notes": ["By their coarse meshes of k-points, the list's energies can be several meV off.", "The crystal's relaxation began in space group Amm2 with 6 atoms in the primitive cell, and didn't keep that symmetry.", "Another structure of this formula, one from our own calculations in space group Pm too but with its atoms arranged differently, lies 12 meV per atom below the crystal.", "Spins are opposed in all of the W–W pairs at 3.38 Å. The spins form alternating (1 1 −1) layers, 2.8 Å apart.", "This is the lowest state found from 12 collinear starts. The list's distances and energies, per W, are from rougher runs with fewer k-points, on the structure to which parallel spins first relaxed. With the two compared states relaxed and with the full k-points, this state lies 17.5 meV per W below the state without moments.", "The state without moments gains 33 meV per W by a distortion that changes the crystal's symmetry, to which an opposed order led, and the comparison allows for that.", "In r²SCAN+rVV10, a gap as narrow as this crystal's is often half the real one, or less."]}}